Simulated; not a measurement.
{"formula": "TiBr2", "space_group": "P-3m1", "property": "phonon spectrum", "method": {"name": "harmonic phonons by finite displacements in r²SCAN+U+rVV10", "program": "The DFT code for the forces and phonopy 4.13 for the interpolation, with our own scripts for the force constants and sums", "known_error": "In our tests of r²SCAN on magnetic insulators, mostly with a U, the highest optical frequency at Γ, without any longitudinal shift, was typically 1% from the measured one and at worst 35% (17 crystals), and the entropy, which lacks the spins' part, up to 22% too low (4)."}, "notes": ["The force constants are from frozen waves at 6 distinct wavevectors, on a superlattice that is at least 7 Å across.", "Its magnetic state has less symmetry than its space group, as has any distortion that comes with it, which can split modes, and where it makes two kinds of one named point, the softer is listed.", "The LO–TO splitting is from Born charges and ε∞ found by perturbation theory with PBEsol+U, on the crystal as relaxed in PBEsol+U, with a U of 4 eV on Ti, so the longitudinal modes and the highest frequency are less sure than the rest.", "The optical frequencies at Γ are without the shift of the longitudinal modes.", "The sums over the modes are given whether or not the crystal survives to each temperature, and leave out anharmonicity, thermal expansion and the spins' part.", "An instability between the calculated wavevectors could be missed, as could a weak one to a uniform strain.", "The Debye temperature is that of a Debye spectrum with the same mean frequency, and can lie far from the usual one, which rests on the sound waves.", "The dispersion's lines are in the reciprocal axes of the conventional cell, and run from Γ up to the wave that doubles the primitive cell. A point with * is interpolated, which is least sure for the lowest branches, and can make a real mode imaginary. At ζ = 0 the longitudinal modes have their shift for that direction. On a superlattice under 10 Å across, a low mode with * can be off by half or more, as one was in our test of HfVGe. The moments make some equivalent directions unlike. Each line is only one of those, and its indices don't say which.", "The remaining notes are on the crystal's structure and ground state.", "In our tests on five chlorides and bromides, the gap in r²SCAN with a U was up to 1.5 eV too narrow.", "r²SCAN+U+rVV10 can choose the wrong magnetic order, or give one to a crystal that really has none."], "caution": "Some of these results are doubtful; see the notes after them.", "values": {"has_imaginary_modes": false, "highest_frequency_cm-1": 261, "optical_frequencies_at_gamma_cm-1": [116, 116, 149, 219, 223, 236], "highest_longitudinal_frequency_at_gamma_cm-1": 261, "frequencies_at_zone_boundary_cm-1": {"A": [22, 23, 44, 113, 113, 141, 219, 223, 254], "L": [66, 79, 108, 112, 122, 147, 196, 210, 241], "M": [74, 82, 105, 108, 122, 145, 195, 211, 244]}, "dispersion_cm-1": {"(ζ, 0, 0)": {"ζ = 0": [0, 0, 0, 116, 116, 149, 222, 236, 259], "ζ = 1/8*": [21, 27, 42, 116, 120, 147, 220, 231, 257], "ζ = 1/4*": [44, 52, 77, 115, 125, 142, 216, 217, 252], "ζ = 3/8*": [64, 73, 98, 111, 126, 142, 202, 213, 247], "ζ = 1/2": [74, 82, 105, 108, 122, 145, 195, 211, 244]}, "(ζ, ζ, 0)": {"ζ = 0": [0, 0, 0, 116, 116, 149, 220, 236, 261], "ζ = 1/6*": [49, 71, 82, 120, 121, 142, 206, 221, 246], "ζ = 1/4*": [63, 94, 96, 117, 124, 140, 197, 218, 232], "ζ = 1/3*": [62, 94, 98, 124, 125, 140, 196, 221, 224], "ζ = 1/2": [74, 82, 105, 108, 122, 145, 195, 211, 244]}, "(0, 0, ζ)": {"ζ = 0": [0, 0, 0, 116, 116, 149, 219, 223, 251], "ζ = 1/8*": [8, 8, 16, 116, 116, 148, 219, 223, 252], "ζ = 1/4*": [15, 16, 30, 115, 115, 146, 219, 223, 253], "ζ = 3/8*": [20, 21, 40, 114, 114, 143, 219, 223, 254], "ζ = 1/2": [22, 23, 44, 113, 113, 141, 219, 223, 254]}}, "density_of_states": {"bin_width_cm-1": 20, "percent_of_modes": [0, 3, 7, 11, 10, 14, 11, 10, 0, 5, 13, 9, 6]}, "mean_frequency_cm-1": 140, "mean_frequency_by_element_cm-1": {"Ti": 186, "Br": 116}, "debye_temperature_of_the_mean_frequency_K": 268, "widest_gap_cm-1": 45, "branch_groups": [{"branches": 6, "range_cm-1": [0, 149], "kinetic_energy_percent": {"Br": 88, "Ti": 12}}, {"branches": 3, "range_cm-1": [194, 261], "kinetic_energy_percent": {"Ti": 76, "Br": 24}}], "zero_point_energy_meV_per_atom": 26.0, "vibrational_free_energy_meV_per_atom": {"50 K": 25, "100 K": 20, "200 K": -4, "298 K": -38, "600 K": -188, "1000 K": -447}, "vibrational_entropy_J_per_K_mol_atoms": {"50 K": 5.4, "100 K": 15.0, "200 K": 29.2, "298 K": 38.5, "600 K": 55.5, "1000 K": 68.2}, "isochoric_heat_capacity_J_per_K_mol_atoms": {"50 K": 9.6, "100 K": 17.7, "200 K": 22.6, "298 K": 23.8, "600 K": 24.7, "1000 K": 24.8}, "isochoric_specific_heat_at_298_K_J_per_g_K": 0.345, "mean_on_site_force_constant_N_per_m": {"Ti": 110, "Br": 75}, "rms_displacement_along_one_axis_at_298_K_Å": {"Ti": 0.121, "Br": 0.122}, "rms_displacement_along_one_axis_at_0_K_Å": {"Ti": 0.051, "Br": 0.048}, "rms_displacement_by_axis_at_298_K_Å": {"Ti": {"c": 0.136, "perpendicular to c": 0.112}, "Br": {"c": 0.123, "perpendicular to c": 0.121}}}, "measured": ["Measured: heat capacity 78.7 J/(mol K), or 26.2 J/(K·mol of atoms) (298 K).", "Measured: heat capacity 78.7 J/(mol K) (298.15 K).", "Measured: standard entropy 120 J/(mol K) (298 K).", "Measured: standard entropy 119.7 J/(mol K) (298 K)."], "structure": {"cell": {"a": 3.894, "c": 6.214}, "sites": [["Ti", "1a", 0, 0, 0], ["Br", "2d", "1/3", "2/3", 0.2443]], "relaxed_in": "r²SCAN+U+rVV10 (U = 1.4 eV on Ti)", "starting_structure": "a calculated one from the Materials Project"}, "ground_state": {"method": "r²SCAN+U+rVV10", "program": "dft", "energy_above_hull_meV_per_atom": 0, "magnetic_order": "antiferromagnetic"}, "notes_on_the_results": {"notes": ["The zone's boundary is listed only where a wave doubles the cell. The softest mode there has 76% of its kinetic energy on Br and 24% on Ti, and moves the atoms mostly perpendicular to c.", "The displacements are rough, since they rest on long waves that slide layers, chains or molecules past one another.", "The forces are those of its calculated antiferromagnetic order at 0 K.", "The remaining notes are on the crystal's structure and ground state.", "The lowest calculated mixture of competing phases rests on the fitted energy of Ti, with which that metal's compounds are usually off by 0.1 eV for each of its atoms, and seldom by over 0.3. Alloys and other metal-rich compounds of Ti are left out in r²SCAN+U+rVV10, and one of them might lower the mixture.", "In its magnetic order, a distortion strains the crystal by up to 0.4%, which is averaged out in the structure that is given."]}, "run_times": {"this_property": ["r²SCAN+U+rVV10 single point, 35 runs (spin-polarised): from 15 s (6 atoms, 192 k-points) to 28 s (12 atoms, 96 k-points) on 16 vCPUs (AMD EPYC), summing to 12 min.", "PBEsol+U single point, 4 runs (6 atoms, spin-polarised): from 5 s (36 k-points, light settings) to 10 s (60 k-points) on 4 vCPUs (AMD EPYC), summing to 28 s.", "PBEsol+U search for the lowest filling of the orbitals, 2 runs (6 atoms, 16 k-points, spin-polarised, light settings): 4 to 10 s each on 4 vCPUs (AMD EPYC).", "PBEsol+U relaxation (6 atoms, 60 k-points, spin-polarised, 8 steps): 21 s on 4 vCPUs (AMD EPYC).", "PBEsol+U relaxation (6 atoms, 240 k-points, spin-polarised, 2 steps): 6 s on 16 vCPUs (AMD EPYC).", "PBEsol+U single point with band energies (6 atoms, 240 k-points, bands at 104 k-points, spin-polarised): 8 s on 16 vCPUs (AMD EPYC).", "PBEsol+U single point with band energies (6 atoms, 240 k-points, bands at 34 k-points, spin-polarised): 17 s on 4 vCPUs (AMD EPYC).", "PBEsol+U DFPT permittivity and Born charges with their ground state (6 atoms, 48 k-points, further k-points of its own for the field's response, spin-polarised): 22 s on 16 vCPUs (AMD EPYC).", "phonopy, phonon spectrum and thermal properties from given force constants (3 atoms): 2 s on 4 vCPUs (AMD EPYC).", "phonopy, phonon density of states from given force constants (3 atoms): 2 s on 4 vCPUs (AMD EPYC).", "phonopy, phonon dispersion from given force constants (3 atoms): 2 s on 4 vCPUs (AMD EPYC).", "Together these used 3.6 vCPU-hours."]}}